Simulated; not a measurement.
{"formula": "Ta3W2Mo", "space_group": "P4/mmm", "property": "plasma frequency and Fermi velocity", "method": {"name": "r²SCAN", "program": "The DFT code and BoltzTraP2 26.3.1", "known_error": "In our tests on 28 metals, its plasma frequencies missed the measured ones by 13% in the median and were mostly too high, most of all in the magnets Fe and FeSn, at 1.7 and 2.6 times the measured."}, "notes": ["BoltzTraP2 interpolated the bands from 198 irreducible k-points. The sums over the Fermi surface are at 300 K, without spin–orbit coupling. The plasma frequency is Drude's, unscreened. All electrons are taken to have one mean free path λ, which isn't calculated. Correlations that make electrons heavier are left out."], "values": {"plasma_frequency_eV": 7.35, "rms_fermi_velocity_1e5_m_per_s": 6.92, "resistivity_times_mean_free_path_1e-16_ohm_m2": 7.26, "lowest_plasma_frequency_eV": 6.48, "highest_plasma_frequency_eV": 7.74, "resistivity_times_mean_free_path_along_best_axis_1e-16_ohm_m2": 6.45, "resistivity_times_mean_free_path_along_worst_axis_1e-16_ohm_m2": 9.69}, "structure": {"cell": {"a": 3.223, "c": 9.67}, "sites": [["Ta", "1a", 0, 0, 0], ["Ta", "2g", 0, 0, 0.3344], ["W", "2h", 0.5, 0.5, 0.1667], ["Mo", "1d", 0.5, 0.5, 0.5]], "relaxed_in": "r²SCAN", "starting_structure": "a calculated one from the Alexandria database"}, "ground_state": {"method": "r²SCAN", "program": "dft", "energy_above_hull_meV_per_atom": 9, "magnetic_order": "none"}, "notes_on_the_results": {"notes": ["The plasma frequency is 7.74 eV in the ab plane and 6.48 along c, with a root mean square of 7.35. On their own k-mesh, these sums have 0.72 states per eV and atom at the Fermi level.", "The resistivity times λ is 6.45 × 10⁻¹⁶ Ω m² in the ab plane and 9.69 along c, with a harmonic mean of 7.26."]}, "run_times": {"this_property": ["r²SCAN single point with band energies, 3 runs (6 atoms, 432 k-points): from 9 s (bands at 84 k-points) to 17 s (bands at 320 k-points) on 4 vCPUs (AMD EPYC), summing to 39 s.", "BoltzTraP2, band interpolation and Boltzmann transport, 2 runs (6 atoms, 9 bands): 19 s (84 irreducible k-points) and 19 s (198 irreducible k-points) on 4 vCPUs (AMD EPYC).", "Together these used 5.1 vCPU-minutes."]}}